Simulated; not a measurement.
{"formula": "CsAgO", "space_group": "I4/mmm", "property": "phonon spectrum", "method": {"name": "harmonic phonons by finite displacements in r²SCAN+rVV10", "program": "The DFT code for the forces and phonopy 4.13 for the interpolation, with our own scripts for the force constants and sums", "known_error": "In our tests of r²SCAN on insulators without moments, the highest optical frequency at Γ, without any longitudinal shift, was typically 1.3% from the measured one (91 crystals) and the entropy at 298 K 1.2% (62), with nine in ten within about 6 and 4%, but one soft polar mode was 30% too low."}, "notes": ["The force constants are from frozen waves at 4 distinct wavevectors, on a superlattice that is at least 12 Å across.", "The LO–TO splitting is from Born charges and ε∞ found by perturbation theory with r²SCAN.", "The optical frequencies at Γ are without the shift of the longitudinal modes.", "The sums over the modes are given whether or not the crystal survives to each temperature, and leave out anharmonicity and thermal expansion.", "An instability between the calculated wavevectors could be missed, as could a weak one to a uniform strain.", "The Debye temperature is that of a Debye spectrum with the same mean frequency, and can lie far from the usual one, which rests on the sound waves.", "The dispersion's lines are in the reciprocal axes of the conventional cell, and run from Γ up to the wave that doubles the primitive cell. A point with * is interpolated, which is least sure for the lowest branches, and can make a real mode imaginary. At ζ = 0 the longitudinal modes have their shift for that direction.", "Wavevectors q are in the reciprocal axes of the conventional cell. After ≡ comes the shortest equivalent one.", "The remaining notes are on the crystal's structure and ground state.", "A measured crystal that otherwise matches it is reported with a distortion to a lower symmetry, which the calculated one lacks.", "r²SCAN+rVV10 puts Cu's and Ag's filled d levels too high, so such a compound's gap is typically 0.8 to 1.5 eV too narrow, and can close."], "caution": "The crystal's structure or ground state is in some doubt; see the notes after the results.", "values": {"has_imaginary_modes": false, "highest_frequency_cm-1": 545, "optical_frequencies_at_gamma_cm-1": [33, 33, 48, 50, 57, 60, 60, 70, 75, 77, 84, 84, 84, 87, 87, 87, 90, 118, 120, 139, 139, 142, 198, 198, 236, 441, 441, 457, 467, 477, 504, 504, 504], "highest_longitudinal_frequency_at_gamma_cm-1": 545, "frequencies_at_zone_boundary_cm-1": {"q = (1/2, 1/2, 0)": [20, 25, 28, 33, 47, 52, 55, 56, 59, 63, 75, 76, 76, 77, 78, 81, 84, 86, 88, 93, 114, 123, 137, 138, 143, 197, 198, 236, 441, 444, 462, 472, 482, 503, 506, 532], "q = (1/2, 0, 1/2)": [28, 37, 40, 54, 55, 55, 59, 61, 68, 68, 69, 69, 75, 76, 78, 83, 85, 85, 88, 93, 118, 122, 137, 139, 186, 230, 234, 266, 441, 449, 459, 471, 475, 505, 508, 516], "q = (0, 0, 1) ≡ (1, 0, 0)": [32, 32, 37, 37, 38, 39, 52, 58, 58, 66, 68, 71, 71, 82, 82, 85, 86, 87, 87, 95, 116, 122, 136, 136, 142, 198, 198, 237, 451, 451, 453, 467, 477, 514, 514, 529]}, "dispersion_cm-1": {"(ζ, 0, 0)": {"ζ = 0": [0, 0, 0, 33, 33, 48, 50, 57, 60, 62, 70, 75, 77, 84, 84, 87, 87, 87, 91, 96, 118, 120, 139, 142, 144, 198, 198, 236, 441, 441, 457, 467, 477, 504, 504, 545], "ζ = 1/2*": [17, 28, 35, 36, 39, 41, 53, 53, 60, 63, 66, 73, 77, 82, 82, 85, 86, 87, 88, 93, 118, 122, 137, 140, 142, 197, 198, 236, 440, 448, 458, 470, 476, 506, 507, 537], "ζ = 1": [32, 32, 37, 37, 38, 39, 52, 58, 58, 66, 68, 71, 71, 82, 82, 85, 86, 87, 87, 95, 116, 122, 136, 136, 142, 198, 198, 237, 451, 451, 453, 467, 477, 514, 514, 529]}, "(ζ, ζ, 0)": {"ζ = 0": [0, 0, 0, 33, 33, 48, 50, 57, 60, 62, 70, 75, 77, 84, 84, 87, 87, 87, 91, 96, 118, 120, 139, 142, 144, 198, 198, 236, 441, 441, 457, 467, 477, 504, 504, 545], "ζ = 1/4*": [12, 17, 30, 33, 38, 41, 55, 57, 58, 66, 67, 75, 75, 82, 84, 86, 87, 88, 91, 91, 116, 121, 139, 140, 143, 197, 198, 236, 441, 442, 461, 469, 478, 502, 506, 539], "ζ = 1/2": [20, 25, 28, 33, 47, 52, 55, 56, 59, 63, 75, 76, 76, 77, 78, 81, 84, 86, 88, 93, 114, 123, 137, 138, 143, 197, 198, 236, 441, 444, 462, 472, 482, 503, 506, 532]}, "(0, 0, ζ)": {"ζ = 0": [0, 0, 0, 33, 33, 48, 50, 57, 60, 60, 70, 75, 77, 84, 84, 87, 87, 87, 91, 101, 118, 120, 139, 139, 142, 198, 198, 276, 441, 441, 457, 467, 477, 504, 504, 504], "ζ = 1/2*": [24, 24, 53, 54, 54, 56, 60, 63, 65, 65, 68, 70, 73, 74, 74, 85, 89, 89, 90, 92, 116, 121, 138, 138, 187, 230, 230, 272, 447, 447, 457, 467, 479, 507, 507, 512], "ζ = 1": [32, 32, 37, 37, 38, 39, 52, 58, 58, 66, 68, 71, 71, 82, 82, 85, 86, 87, 87, 95, 116, 122, 136, 136, 142, 198, 198, 237, 451, 451, 453, 467, 477, 514, 514, 529]}}, "density_of_states": {"bin_width_cm-1": 40, "percent_of_modes": [8, 32, 18, 10, 2, 5, 2, 0, 0, 0, 0, 14, 7, 2]}, "mean_frequency_cm-1": 180, "mean_frequency_by_element_cm-1": {"Cs": 66, "Ag": 116, "O": 359}, "debye_temperature_of_the_mean_frequency_K": 346, "widest_gap_cm-1": 162, "branch_groups": [{"branches": 20, "range_cm-1": [0, 101], "kinetic_energy_percent": {"Cs": 58, "Ag": 38}}, {"branches": 2, "range_cm-1": [114, 123], "kinetic_energy_percent": {"Ag": 81}}, {"branches": 3, "range_cm-1": [136, 187], "kinetic_energy_percent": {"Ag": 59, "O": 38}}, {"branches": 3, "range_cm-1": [197, 278], "kinetic_energy_percent": {"O": 93}}, {"branches": 5, "range_cm-1": [440, 482], "kinetic_energy_percent": {"O": 96}}, {"branches": 3, "range_cm-1": [502, 545], "kinetic_energy_percent": {"O": 80, "Ag": 20}}], "zero_point_energy_meV_per_atom": 33.5, "vibrational_free_energy_meV_per_atom": {"50 K": 32, "100 K": 25, "200 K": -1, "298 K": -38, "600 K": -191, "1000 K": -453}, "vibrational_entropy_J_per_K_mol_atoms": {"50 K": 8.5, "100 K": 18.3, "200 K": 31.3, "298 K": 39.9, "600 K": 56.4, "1000 K": 68.9}, "isochoric_heat_capacity_J_per_K_mol_atoms": {"50 K": 11.6, "100 K": 16.6, "200 K": 20.7, "298 K": 22.6, "600 K": 24.3, "1000 K": 24.7}, "isochoric_specific_heat_at_298_K_J_per_g_K": 0.264, "mean_on_site_force_constant_N_per_m": {"Cs": 38, "Ag": 163, "O": 143}, "rms_displacement_along_one_axis_at_298_K_Å": {"Cs": 0.145, "Ag": 0.138, "O": 0.148}, "rms_displacement_along_one_axis_at_0_K_Å": {"Cs": 0.047, "Ag": 0.046, "O": 0.067}, "rms_displacement_by_axis_at_298_K_Å": {"Cs": {"c": 0.14, "perpendicular to c": 0.148}, "Ag": {"c": 0.147, "perpendicular to c": 0.134}, "O": {"c": 0.166, "perpendicular to c": 0.137}}}, "structure": {"cell": {"a": 10.131, "c": 6.129}, "sites": [["Cs", "8i", 0.3036, 0, 0], ["Ag", "8h", 0.3572, 0.3572, 0], ["O", "8j", 0.2144, 0.5, 0]], "relaxed_in": "r²SCAN+rVV10", "starting_structure": "a measured one from the Crystallography Open Database"}, "ground_state": {"method": "r²SCAN+rVV10", "program": "dft", "energy_above_hull_meV_per_atom": 0, "magnetic_order": "none"}, "notes_on_the_results": {"notes": ["The zone's boundary is listed only where a wave doubles the cell. The softest mode there has 58% of its kinetic energy on Cs and 33% on Ag, and moves the atoms mostly along c.", "The remaining notes are on the crystal's structure and ground state.", "The crystal's relaxation began in space group I4/m with 12 atoms in the primitive cell, and ended within 0.03 Å of the higher symmetry of space group I4/mmm.", "Learned potentials relaxed some other structures of this formula and put them higher, and DFT didn't calculate them, so one may still be lower."]}, "run_times": {"this_property": ["r²SCAN+rVV10 single point, 26 runs: from 16 s (12 atoms, 128 k-points) to 40 s (24 atoms, 64 k-points) on 16 vCPUs (AMD EPYC), summing to 13 min.", "r²SCAN DFPT permittivity and Born charges with their ground state (12 atoms, 45 k-points, further k-points of its own for the field's response): 19 s on 16 vCPUs (AMD EPYC).", "phonopy, phonon spectrum and thermal properties from given force constants (12 atoms): 3 s on 4 vCPUs (AMD EPYC).", "phonopy, phonon density of states from given force constants (12 atoms): 2 s on 4 vCPUs (Intel Xeon).", "phonopy, phonon dispersion from given force constants (12 atoms): 1 s on 4 vCPUs (Intel Xeon).", "Together these used 3.6 vCPU-hours."]}}